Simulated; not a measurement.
{"series": "The residual resistivity of amorphous Ru–W–N with Ru:W about 2:3", "what_changes": "the share of N", "about": "These values are gathered from the members' own records, and the series may have further members that aren't given here. A pair of members is compared in the methods that have both. The methods disagree on it if two put it in opposite orders, each by more than any stated margin, and it's otherwise too close to tell if one is within that margin. Signs are counted likewise. A percentage is null where the mean size is within the margin. Agreement between methods doesn't show that they're right.", "quantities": [{"quantity": "the residual resistivity, in µΩ·cm", "methods_and_checks": ["The Kubo–Greenwood formula on plane-wave DFT in VASP, with our own extrapolation from an added scattering rate η to none, in three glasses of about 140 atoms that a learned potential quenched, with their atoms at rest after relaxations by a learned potential and then PBEsol. The cells' scatter leaves a value unsure by several per cent or more, in all the methods alike, so close members' order is unsure. We haven't tested the size of the glass's cell, or the speed of its quench. This method missed its lab check on glasses. r²SCAN (or PBEsol, for one with moments) was off by a factor of 1.5 on average, where our limit for passing is 1.35, against the measured resistivities of 14 amorphous alloys of transition metals with Si, Al or N. It was too low for 12 of them, and sevenfold too low for the richest in Si. It also put two of Ti with Si in the wrong order, among three pairs that differ only in composition. All were of two elements, only one had N, and none had Cu, Ru, Rh, Ir, B, C, O or two transition metals."], "members": [{"member": "10.0 at.% N", "r²SCAN": 137.0, "PBEsol": 131.0, "LDA": 129.0}, {"member": "25.0 at.% N", "r²SCAN": 177.0, "PBEsol": 168.0, "LDA": 166.0}, {"member": "40.0 at.% N", "r²SCAN": 238.0, "PBEsol": 225.0, "LDA": 223.0}], "agreement": {"margin": 10.0, "all methods": {"on_each_member's_sign": {"agree": 3, "disagree": 0}, "on_each_pair's_order": {"agree": 3, "disagree": 0}}, "PBEsol against r²SCAN": {"on_each_member's_sign": {"agree": 3, "disagree": 0}, "on_each_pair's_order": {"agree": 3, "disagree": 0}, "mean_difference": -9.33, "mean_absolute_difference_as_percent_of_the_mean_size": 5.1, "mean_absolute_difference_in_changes_between_members_as_percent_of_their_mean_size": 6.9}, "LDA against r²SCAN": {"on_each_member's_sign": {"agree": 3, "disagree": 0}, "on_each_pair's_order": {"agree": 3, "disagree": 0}, "mean_difference": -11.3, "mean_absolute_difference_as_percent_of_the_mean_size": 6.2, "mean_absolute_difference_in_changes_between_members_as_percent_of_their_mean_size": 6.9}}}]}